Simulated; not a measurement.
{"formula": "KSr2LaTe4", "space_group": "P2/m", "property": "electric field gradients and quadrupole couplings", "method": {"name": "r²SCAN+rVV10", "program": "dft", "known_error": "In our tests on 74 crystals, 83 quadrupole couplings of various elements lay typically 10% from the measured ones, and within 25% four times in five, though small ones can be far off."}, "notes": ["The gradients are for atoms at rest. Vzz is the tensor's principal value of largest size. A coupling is the size of eQVzz/h, for the isotope's tabulated quadrupole moment Q (Stone, IAEA, INDC(NDS)-0833, 2021). A site's number counts its element's sites in the structure's order.", "Spin–orbit coupling is left out, which can move the gradients at and beside Te. In our tests it moved some heavy elements' by next to nothing, and Bi's in Bi₂Se₃ by over half.", "The remaining notes are on the crystal's structure and ground state.", "The gap in r²SCAN+rVV10 is typically 20 to 30% too narrow, by our tests.", "With spin–orbit coupling a gap in r²SCAN+rVV10 is usually too narrow, so it needn't be nearer the real one than the gap without."], "caution": "Some of these results are doubtful; see the notes after them.", "structure": {"cell": {"a": 8.097, "b": 4.718, "c": 8.2, "beta": 108.72}, "sites": [["K", "1a", 0, 0, 0], ["Sr", "1e", 0.5, 0.5, 0], ["Sr", "1g", 0.5, 0, 0.5], ["La", "1f", 0, 0.5, 0.5], ["Te", "2m", 0.2447, 0, 0.7392], ["Te", "2n", 0.2529, 0.5, 0.2653]], "relaxed_in": "r²SCAN+rVV10", "starting_structure": "a calculated one from the Alexandria database"}, "values": {"sites": {"K": {"Vzz_1e21_V_per_m2": -0.27, "asymmetry": 0.87, "isotope": "39K", "quadrupole_coupling_size_MHz": 0.393, "highest_NQR_line_MHz": 0.22}, "Sr1": {"Vzz_1e21_V_per_m2": -1.56, "asymmetry": 0.34, "isotope": "87Sr", "quadrupole_coupling_size_MHz": 11.5, "highest_NQR_line_MHz": 1.9}, "Sr2": {"Vzz_1e21_V_per_m2": 1.11, "asymmetry": 0.38, "isotope": "87Sr", "quadrupole_coupling_size_MHz": 8.22, "highest_NQR_line_MHz": 1.35}, "La": {"Vzz_1e21_V_per_m2": -5.47, "asymmetry": 0.16, "Vzz_axis": "towards a neighbouring Te", "isotope": "139La", "quadrupole_coupling_size_MHz": 27.2, "highest_NQR_line_MHz": 5.82}, "Te1": {"Vzz_1e21_V_per_m2": -10.5, "asymmetry": 0.04}, "Te2": {"Vzz_1e21_V_per_m2": 7.29, "asymmetry": 0.05}}}, "ground_state": {"method": "r²SCAN+rVV10", "program": "dft", "energy_above_hull_meV_per_atom": 44, "magnetic_order": "none"}, "notes_on_the_results": {"notes": ["Where the asymmetry is near 1, Vzz's sign and axis say little."]}, "run_times": {"this_property": ["r²SCAN+rVV10 single point with electric field gradients (8 atoms, 120 k-points): 28 s on 4 vCPUs (Intel Xeon)."]}}